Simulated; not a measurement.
{"material": "amorphous SiO₂/largely crystalline HfO₂ with an oxide layer of 75% Ca and 25% Sc", "family": "dipole layers between amorphous silica and largely crystalline hafnia", "design": {"dopant": "Ca", "codopant": "Sc", "share": 25}, "added_cations_1e14_per_cm2": {"Ca": 5.44, "Sc": 1.81}, "method": "Learned potentials made this structure. NEP89 quenched the two films, and PET-MAD relaxed them, and then, with every mass set to 25 u, melted the middle of the stack at 5000 K, held it at 3200 K for 4.5 ps, cooled it to 1400 K in 9 ps and then to 100 K, and relaxed it. r²SCAN at 500 eV (PAW, Γ point, dipole correction) then relaxed it for up to 12 steps, towards 0.12 eV/Å. Atoms tagged 0 stayed where the potentials put them, and those tagged 2 moved as one body. The undoped stacks' and crystalline oxides' values were calculated beforehand in the DFT code, with the same PAW files. A threshold shift is the vacuum step of a blank, which is the same stack with a layer of HfO₂, less this stack's.", "check_against_measurements": "This method missed its check: for six elements, differences between mean shifts were 0.32 V off, where 0.25 was allowed and predicting no change gives 0.44. That supports a large change's direction, and not its size. The other quantities are unchecked. No measured shift was compared for Ca. Measured with Sc alone, in other stacks: −0.05 V for a whole film of its oxide, with fixed charge taken out (Adachi et al., ECS Transactions 11(4), 157, 2007).", "limits": "There is no silicon channel, gate metal or fixed charge, and the layer was put at the interface by hand. The potentials have no explicit long-range electrostatics. PET-MAD's energies favour large dipoles more than r²SCAN's do, so it probably exaggerates differences between layers. The slab's free faces can set its gap. The melt's height is fixed by an assumed volume for each oxide, which the added thickness mostly repeats.", "note": "This is one small glass. Its step scatters from glass to glass by 0.6 to 1.2 V, depending on the layer, so only the mean of many is a prediction. A state's shares are as the DFT code divides it among the atoms, and another division would give other shares.", "zero_of_the_shifts": "The blank only adds HfO₂ to HfO₂, which should shift nothing, yet its vacuum step lies 0.26 ± 0.05 V from that of the stack with no layer, for an unknown cause. So the zero of these shifts is unsure by about that much, and those from the blank were mostly more negative than the measured ones.", "threshold_shift_of_all_cells_V": {"mean": -0.64, "standard_error": 0.078, "cells": 128, "mean_from_the_stack_with_no_layer": -0.376}, "r2SCAN": {"vacuum_step_hafnia_less_silica_eV": -0.098, "slab_gap_eV": 3.931, "highest_filled_state_shares": {"Si": 0.0, "O": 0.94, "Hf": 0.04, "Sc": 0.0, "Ca": 0.02}, "lowest_empty_state_shares": {"Si": 0.32, "O": 0.62, "Hf": 0.01, "Sc": 0.02, "Ca": 0.04}, "threshold_shift_V": -0.523, "largest_force_left_eV_per_angstrom": 0.09, "dopants": {"Ca": {"effective_coordination_number": 4.92, "oxygen_bond_angstrom": 2.34, "share_of_its_oxygens_on_Si": 0.45, "share_of_its_oxygens_on_Hf": 0.66}, "Sc": {"effective_coordination_number": 4.73, "oxygen_bond_angstrom": 2.071, "share_of_its_oxygens_on_Si": 0.67, "share_of_its_oxygens_on_Hf": 0.44}}, "Si_O_Si_bridges": 41, "oxygens_on_one_Si": 14, "O_O_bonds": 0}, "structure_from_the_learned_potentials": {"cell_angstrom": [10.5, 10.5, 29.0], "elements": "Si O O Si Si O O O O Si O O O Si O Si O Si O O O O Si O Si Si Si Si O O Si O O O Si Si Si Si O O O O Si O O O Si O O O O O O O O Si O O O O O O O O O Si O Si O Si O Si O O O Hf O O Hf O Hf Hf Hf O O Hf Hf O Hf O O O Hf O Hf O O O O O Hf Hf O O Hf O Hf O O O O O O Hf Hf O O Hf O O O O O Hf O Hf O O O Hf O Hf O O O Hf Hf O O Hf O O O O O Sc Ca Ca O O O O Ca O Ca O Sc Ca O O Ca", "tags": "01111010111010101101110001110011001101001000010100111111110111100010000121221121212121122221121111212221221111211112212212112222221221121211212111111111111111111", "positions_angstrom": [[6.169, 8.598, 8.684], [9.026, 2.067, 12.469], [10.189, 3.11, 10.03], [8.344, 0.853, 11.704], [7.365, 4.982, 11.807], [3.147, 6.063, 6.925], [2.962, 4.038, 15.059], [7.966, 6.501, 6.182], [5.308, 8.023, 9.96], [8.896, 8.415, 12.435], [0.734, 8.756, 18.031], [3.481, 0.656, 8.345], [8.598, 7.684, 11.017], [1.668, 5.991, 7.615], [6.363, 5.688, 10.747], [1.436, 3.488, 6.316], [9.339, 8.577, 19.905], [9.833, 2.703, 13.714], [7.749, 8.847, 8.876], [10.454, 0.564, 16.857], [5.002, 1.048, 10.336], [3.065, 6.116, 16.636], [9.06, 3.06, 6.662], [9.16, 4.525, 7.306], [2.323, 1.757, 8.532], [10.347, 4.181, 11.237], [5.901, 2.316, 12.743], [2.124, 6.382, 10.695], [2.502, 4.258, 5.303], [5.231, 5.897, 5.525], [9.063, 8.083, 9.459], [8.884, 4.894, 11.318], [0.892, 1.212, 9.054], [1.892, 6.64, 9.095], [5.122, 6.725, 10.921], [10.243, 0.247, 15.256], [6.396, 6.218, 6.669], [6.45, 7.164, 13.491], [6.425, 4.864, 7.606], [9.197, 1.808, 7.695], [6.748, 3.582, 12.248], [5.918, 7.503, 7.525], [6.14, 3.351, 7.029], [2.119, 2.193, 6.98], [5.834, 2.175, 8.099], [2.893, 2.553, 9.863], [3.899, 4.96, 5.952], [3.712, 5.959, 10.773], [10.445, 3.09, 5.721], [4.702, 3.563, 6.28], [1.624, 6.237, 14.246], [2.782, 0.433, 11.641], [1.063, 5.205, 10.986], [0.195, 3.802, 12.822], [7.396, 5.879, 13.19], [3.639, 1.639, 11.055], [4.368, 2.513, 12.2], [8.731, 0.992, 10.114], [7.493, 2.953, 6.147], [6.772, 0.992, 12.188], [7.494, 8.441, 13.394], [10.35, 8.979, 9.476], [8.931, 3.5, 14.769], [9.209, 6.753, 8.513], [0.376, 6.528, 6.694], [5.028, 0.92, 8.763], [1.951, 7.721, 11.589], [9.854, 1.72, 9.177], [5.696, 10.062, 8.263], [9.309, 6.097, 7.064], [1.32, 4.409, 7.676], [2.165, 5.362, 15.484], [7.487, 10.092, 21.879], [7.702, 5.523, 18.112], [2.233, 2.356, 23.645], [5.737, 3.728, 22.17], [7.712, 2.878, 18.0], [8.73, 8.424, 16.943], [3.989, 6.312, 23.272], [2.265, 8.744, 20.162], [2.237, 3.726, 22.172], [5.531, 10.13, 18.107], [9.236, 8.978, 22.172], [3.069, 1.134, 15.364], [5.739, 5.166, 23.696], [7.558, 1.723, 19.623], [0.68, 7.568, 19.583], [7.485, 7.566, 21.688], [0.489, 6.313, 23.272], [0.484, 7.565, 21.688], [9.236, 7.608, 23.646], [5.952, 10.402, 15.916], [9.507, 9.782, 18.176], [5.738, 10.416, 23.695], [1.934, 4.786, 18.247], [3.653, 3.669, 17.907], [10.494, 5.763, 18.88], [0.5, 3.195, 18.078], [2.234, 7.606, 23.648], [6.188, 8.315, 17.29], [2.236, 8.977, 22.174], [7.488, 6.313, 23.272], [3.981, 7.565, 21.689], [5.652, 0.963, 19.767], [0.487, 1.064, 23.27], [0.487, 10.091, 21.882], [0.673, 2.002, 19.66], [5.101, 6.259, 18.698], [4.431, 1.305, 17.62], [9.172, 3.453, 20.078], [0.483, 2.315, 21.686], [2.394, 6.308, 19.415], [0.74, 9.551, 14.862], [9.265, 4.294, 18.321], [5.943, 4.535, 18.15], [9.237, 10.416, 23.696], [3.98, 2.315, 21.686], [4.102, 2.678, 15.936], [0.488, 4.842, 21.883], [2.237, 10.415, 23.696], [2.201, 3.528, 20.039], [5.734, 2.358, 23.641], [3.793, 8.874, 17.865], [3.941, 7.681, 19.57], [2.24, 5.165, 23.697], [3.987, 1.064, 23.27], [9.234, 2.358, 23.642], [3.987, 4.841, 21.882], [5.734, 7.607, 23.644], [9.237, 3.729, 22.17], [5.615, 2.09, 14.309], [7.488, 1.064, 23.269], [3.986, 10.091, 21.882], [2.285, 1.0, 19.228], [0.822, 5.04, 16.369], [5.736, 8.979, 22.171], [3.957, 2.189, 19.445], [7.482, 2.317, 21.685], [5.72, 3.512, 19.892], [7.312, 8.977, 15.707], [9.238, 5.166, 23.696], [9.492, 0.876, 19.609], [7.488, 4.844, 21.88], [5.229, 7.29, 12.457], [8.62, 0.05, 15.097], [4.364, 7.653, 16.298], [2.2, 10.282, 16.976], [4.206, 0.006, 14.014], [3.348, 8.551, 14.825], [0.212, 1.556, 14.396], [5.822, 3.74, 16.358], [9.084, 9.998, 12.176], [7.327, 7.48, 19.161], [10.006, 7.662, 13.29], [9.87, 5.629, 14.42], [6.041, 7.316, 15.017], [1.612, 8.138, 13.74], [7.37, 2.008, 15.849], [7.528, 0.108, 18.224], [5.602, 8.82, 19.953], [1.773, 9.506, 10.155]]}, "structure_after_r2SCAN": {"cell_angstrom": [10.5, 10.5, 29.0], "elements": "Si O O Si Si O O O O Si O O O Si O Si O Si O O O O Si O Si Si Si Si O O Si O O O Si Si Si Si O O O O Si O O O Si O O O O O O O O Si O O O O O O O O O Si O Si O Si O Si O O O Hf O O Hf O Hf Hf Hf O O Hf Hf O Hf O O O Hf O Hf O O O O O Hf Hf O O Hf O Hf O O O O O O Hf Hf O O Hf O O O O O Hf O Hf O O O Hf O Hf O O O Hf Hf O O Hf O O O O O Sc Ca Ca O O O O Ca O Ca O Sc Ca O O Ca", "tags": "01111010111010101101110001110011001101001000010100111111110111100010000121221121212121122221121111212221221111211112212212112222221221121211212111111111111111111", "positions_angstrom": [[6.169, 8.598, 8.684], [9.015, 2.033, 12.529], [10.218, 3.122, 9.97], [8.4, 0.814, 11.711], [7.412, 4.932, 11.662], [3.147, 6.063, 6.925], [3.194, 4.024, 14.884], [7.966, 6.501, 6.182], [5.31, 8.039, 9.961], [9.038, 8.38, 12.394], [1.03, 8.715, 17.862], [3.481, 0.656, 8.345], [8.715, 7.665, 10.978], [1.668, 5.991, 7.615], [6.428, 5.714, 10.635], [1.436, 3.488, 6.316], [9.65, 8.55, 19.737], [9.96, 2.68, 13.672], [7.749, 8.847, 8.876], [10.742, 0.552, 16.725], [4.999, 1.049, 10.329], [3.222, 6.062, 16.492], [9.06, 3.06, 6.662], [9.16, 4.525, 7.306], [2.323, 1.757, 8.532], [10.396, 4.192, 11.166], [5.97, 2.274, 12.622], [2.191, 6.37, 10.677], [2.502, 4.258, 5.303], [5.231, 5.897, 5.525], [9.089, 8.102, 9.423], [8.934, 4.894, 11.192], [0.892, 1.212, 9.054], [1.892, 6.64, 9.095], [5.176, 6.714, 10.894], [10.504, 0.237, 15.13], [6.396, 6.218, 6.669], [6.576, 7.06, 13.44], [6.425, 4.864, 7.606], [9.197, 1.808, 7.695], [6.769, 3.502, 11.96], [5.918, 7.503, 7.525], [6.14, 3.351, 7.029], [2.119, 2.193, 6.98], [5.834, 2.175, 8.099], [2.915, 2.58, 9.836], [3.899, 4.96, 5.952], [3.773, 5.935, 10.733], [10.445, 3.09, 5.721], [4.702, 3.563, 6.28], [1.811, 6.202, 14.089], [2.729, 0.418, 11.526], [1.123, 5.205, 10.954], [0.242, 3.779, 12.726], [7.448, 5.746, 13.089], [3.622, 1.629, 11.038], [4.387, 2.439, 12.209], [8.756, 1.001, 10.124], [7.493, 2.953, 6.147], [6.808, 0.904, 12.12], [7.625, 8.338, 13.327], [10.363, 9.011, 9.364], [9.141, 3.481, 14.789], [9.209, 6.753, 8.513], [0.376, 6.528, 6.694], [5.028, 0.92, 8.763], [2.054, 7.734, 11.527], [9.854, 1.72, 9.177], [5.696, 10.062, 8.263], [9.309, 6.097, 7.064], [1.32, 4.409, 7.676], [2.349, 5.313, 15.315], [7.816, 10.064, 21.698], [8.008, 5.499, 17.948], [2.562, 2.329, 23.464], [6.066, 3.7, 21.988], [7.994, 2.873, 17.835], [9.033, 8.368, 16.794], [4.318, 6.284, 23.091], [2.58, 8.712, 19.974], [2.566, 3.699, 21.99], [5.839, 10.105, 17.981], [9.565, 8.951, 21.991], [3.361, 1.1, 15.256], [6.068, 5.139, 23.514], [7.891, 1.704, 19.449], [0.987, 7.523, 19.415], [7.814, 7.539, 21.507], [0.818, 6.286, 23.091], [0.813, 7.538, 21.506], [9.565, 7.58, 23.464], [6.196, 10.311, 15.714], [9.809, 9.737, 18.014], [6.067, 10.389, 23.514], [2.232, 4.765, 18.081], [3.946, 3.644, 17.737], [10.799, 5.728, 18.699], [0.83, 3.16, 17.902], [2.563, 7.579, 23.466], [6.511, 8.304, 17.184], [2.565, 8.95, 21.992], [7.817, 6.285, 23.09], [4.31, 7.538, 21.508], [5.984, 0.944, 19.626], [0.816, 1.036, 23.088], [0.816, 10.063, 21.7], [0.986, 1.979, 19.483], [5.336, 6.266, 18.357], [4.809, 1.313, 17.461], [9.506, 3.432, 19.871], [0.812, 2.287, 21.504], [2.699, 6.273, 19.268], [1.014, 9.561, 14.73], [9.583, 4.254, 18.088], [6.25, 4.527, 17.956], [9.566, 10.389, 23.514], [4.309, 2.287, 21.505], [4.351, 2.684, 15.789], [0.817, 4.815, 21.701], [2.566, 10.388, 23.515], [2.523, 3.5, 19.863], [6.063, 2.33, 23.46], [4.1, 8.86, 17.726], [4.239, 7.648, 19.417], [2.568, 5.137, 23.516], [4.316, 1.036, 23.089], [9.563, 2.33, 23.46], [4.316, 4.814, 21.701], [6.063, 7.58, 23.462], [9.566, 3.701, 21.988], [5.82, 2.113, 14.208], [7.816, 1.037, 23.087], [4.315, 10.063, 21.701], [2.606, 0.989, 19.038], [1.001, 4.974, 16.183], [6.065, 8.951, 21.99], [4.283, 2.182, 19.28], [7.811, 2.29, 21.504], [6.008, 3.526, 19.714], [7.584, 8.903, 15.588], [9.567, 5.139, 23.514], [9.806, 0.838, 19.441], [7.817, 4.816, 21.698], [5.327, 7.237, 12.441], [8.886, -0.004, 14.983], [4.633, 7.552, 16.246], [2.49, 10.255, 16.86], [4.56, -0.101, 14.018], [3.607, 8.452, 14.742], [0.425, 1.549, 14.252], [6.097, 3.742, 16.177], [9.177, 9.967, 12.132], [7.661, 7.439, 19.016], [10.157, 7.653, 13.25], [10.066, 5.615, 14.391], [6.269, 7.175, 14.987], [1.862, 8.13, 13.669], [7.579, 1.938, 15.761], [7.835, 0.126, 17.996], [5.921, 8.777, 19.783], [1.801, 9.475, 10.066]]}, "run_times": ["melt and quench of 2 cells with the learned potential PET-MAD, 64 runs (161 atoms): 2,062 to 7,058 s each on 4 vCPUs (AMD EPYC, Intel Xeon).", "r²SCAN relaxation, 128 runs (161 atoms): 92 to 856 s each on 16 vCPUs (AMD EPYC, Intel Xeon).", "HSE06 single point, 4 runs (161 atoms): 427 to 442 s each on 16 vCPUs (AMD EPYC)."]}